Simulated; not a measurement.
{"formula": "RbK3Os2O6", "space_group": "P-3", "property": "band gap", "method": {"name": "HSE06, without phonons or spin–orbit coupling", "program": "dft", "known_error": "In our one test on a magnet of a 4d or 5d metal HSE06's gap was about 2 eV wider than the measured one, and in 44 magnetic insulators of 3d metals it missed by 0.7 eV on average."}, "notes": ["Excitations within a partly filled d shell can absorb light far below this gap.", "Spin–orbit coupling, which is left out, may change this gap.", "An atomic sphere holds only a third to three quarters of a 4d or 5d ion's spin.", "The remaining notes are on the crystal's structure and ground state.", "The magnetic orders were compared without spin–orbit coupling, which is strong on Os, and can change which is lowest.", "r²SCAN can choose the wrong magnetic order, or give one to a crystal that really has none."], "values": {"band_gap_eV": 3.22, "gap_type": "indirect, but nearly direct", "valence_top_at": "L", "conduction_bottom_at": "A", "least_direct_gap_eV": 3.24, "least_direct_gap_at": "L", "band_gap_with_spin_orbit_eV": null, "sizes_of_the_largest_moments_within_atomic_spheres_μB": {"Os": 0.73, "O": 0.18}}, "structure": {"cell": {"a": 6.469, "c": 7.372}, "sites": [["Rb", "1a", 0, 0, 0], ["K", "1b", 0, 0, 0.5], ["K", "2d", "1/3", "2/3", 0.2537], ["Os", "2d", "1/3", "2/3", 0.7405], ["O", "6g", 0.0968, 0.3645, 0.7383]], "relaxed_in": "r²SCAN", "starting_structure": "a calculated one, made by putting other elements into a structure from the Materials Project or the Crystallography Open Database and relaxing it with the learned potential PET-OMat"}, "ground_state": {"method": "r²SCAN", "program": "dft", "energy_above_hull_meV_per_atom": 49, "band_gap_eV": 1.91, "band_gap_with_spin_orbit_eV": 1.61, "magnetic_order": "antiferromagnetic"}, "notes_on_the_results": {"notes": ["HSE06 with spin–orbit coupling isn't set up here for magnets. The change that the coupling makes in r²SCAN would leave a gap of 2.92 eV, but what it does to this partly filled shell there needn't hold in HSE06."]}, "run_times": {"this_property": ["HSE06 single point with band energies (12 atoms, 36 k-points, bands at 2 k-points, spin-polarised): 31 s on 16 vCPUs (AMD EPYC)."]}}